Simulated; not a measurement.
{"material": "amorphous Sn₄₂Ga₃₈Zn₂₀ oxide", "family": "amorphous oxide semiconductors", "design": {"base": "Sn", "second": "Ga", "second_percent": 38, "third": "Zn", "third_percent": 20, "fourth": null, "fourth_percent": 0}, "nominal_atomic_percent": {"Ga": 14.56, "O": 61.69, "Sn": 16.09, "Zn": 7.66}, "method": "One cell of this glass, which learned potentials quenched from the melt and DFT then relaxed. One cell's values scatter about the glass's. Springs kept the hot anions from pairing. So fast a quench leaves more disorder than a real glass has, and the composition may really crystallise or unmix. VASP then calculated the cells in r²SCAN+rVV10 at one k-point, without spin. A cell counts as relaxed if no force is over 0.15 eV/Å. A learned potential proposes how the ions follow a strain or a field, and directions in which it slides are pinned. That can leave one cell's modulus a fifth too high. The moduli are Voigt's averages, an upper bound. Neighbours are counted within 1.32 times the cation's usual distance to its three nearest anions, and their means are over the cations. The mean bond length averages each kind of bond's median. The formation energy is from the elements' crystals and molecules, whose runs had their own cutoff and k-meshes, with no correction. The electrons' responses are plain r²SCAN's. ε∞ is from our DFT code, by perturbation theory on a 3×3×3 mesh, with the cells as VASP had relaxed them. The ions' part of κ is VASP's, with Born charges from a finite field at one k-point. The spectrum is VASP's, of independent electrons on a 3×3×3 mesh, with the empty bands raised by HSE06's shift. Tauc's line is fitted where α is 30,000 to 200,000 per cm, and no gap is given where it ends well below the cells' lowest transitions. The index is at 633 nm, from our DFT code's ε∞, with that spectrum's dispersion.", "check_against_measurements": {"summary": "Against measurements on dense films and bulk glasses of oxides and oxynitrides, this method's mean error, and its root-mean-square error in a change, were: density 1% low and 5% (45 cases); Young's modulus 18% low and 21% (29 cases); index 1% high and 3% (34 cases); dielectric constant κ 3% low and 37% (76 cases); Tauc gap 13% low and 23% (31 cases, and 1 with no value). Over amorphous materials of all sorts, they were 1% high and 2% for 50 bond lengths, and 1% high and 13% for 53 coordination numbers. No formation energy or thermal conductivity was compared. Those cases had ε∞ from VASP's finite field at one k-point, so the index and κ with our DFT code's ε∞ haven't been compared with measurements.", "properties": {"density": {"bar": "met", "least_change_taken_as_resolved": "12%"}, "Young's modulus": {"bar": "missed, with an error in a change of 21% (23% among films), against a bar of 11% and 64% for predicting no change", "least_change_taken_as_resolved": "26%"}, "refractive index": {"bar": "missed, with an error in a change of 4.1% among films, against a bar of 3.5% and 19% for predicting no change", "least_change_taken_as_resolved": "7%"}, "dielectric constant κ": {"bar": "missed, with an error in a change of 37% (45% among films), against a bar of 15% and 90% for predicting no change", "least_change_taken_as_resolved": "57%"}, "mean bond length": {"bar": "missed, with an error in a change of 2.7% among films, against a bar of 2% and 22% for predicting no change", "least_change_taken_as_resolved": "4%"}, "mean coordination number": {"bar": "missed, with an error in a change of 13% (15% among films), against a bar of 10% and 69% for predicting no change", "least_change_taken_as_resolved": "17%"}}}, "atoms_in_the_cell": {"Ga": 14, "O": 61, "Sn": 16, "Zn": 8}, "density_g_per_cm3": 5.883, "youngs_modulus_gpa": 113.14, "mean_coordination": 5.079, "mean_bond_length_angstrom": 1.996, "formation_energy_ev_per_atom": -1.82, "static_dielectric_constant": 13.424, "refractive_index": 2.018, "bulk_modulus_gpa": 109.062, "shear_modulus_gpa": 42.627, "electronic_dielectric_constant": 3.917, "hse06_gap_between_levels_at_gamma_ev": 2.683, "failures": [], "structure_from_the_learned_potential": {"cubic_cell_side_angstrom": 10.743, "positions_angstrom": {"Ga": [[3.313, 1.342, 2.597], [5.975, 0.777, 10.061], [1.682, 9.321, 2.766], [9.819, 3.822, 2.184], [6.229, 3.145, 8.229], [6.391, 7.334, 8.342], [4.315, 8.533, 6.512], [3.036, 3.211, 8.106], [2.203, 10.699, 5.608], [3.884, 7.722, 3.823], [5.515, 6.274, 1.145], [8.852, 6.866, 1.77], [7.664, 4.476, 10.605], [7.132, 8.848, 0.22]], "O": [[8.73, 10.01, 7.581], [7.808, 7.141, 6.969], [0.496, 0.181, 6.387], [10.456, 10.293, 3.749], [10.501, 9.041, 9.338], [1.014, 5.869, 4.871], [3.064, 7.974, 2.202], [5.5, 0.658, 5.644], [3.963, 2.461, 9.446], [7.529, 10.609, 10.515], [2.737, 2.538, 1.28], [4.287, 5.362, 0.1], [10.164, 6.16, 8.072], [7.557, 9.597, 5.158], [7.685, 0.604, 2.926], [5.169, 6.46, 2.961], [6.335, 3.349, 10.06], [7.773, 8.039, 9.388], [5.643, 9.578, 2.075], [0.258, 3.749, 0.76], [6.042, 5.842, 5.536], [6.415, 1.263, 8.331], [2.495, 1.931, 6.851], [5.201, 8.748, 4.716], [3.5, 7.086, 5.531], [5.543, 3.929, 2.037], [4.532, 6.917, 7.926], [8.402, 7.339, 3.755], [8.447, 8.639, 1.438], [9.032, 4.256, 9.394], [5.487, 7.852, 0.132], [10.011, 6.56, 0.208], [1.264, 3.346, 9.126], [2.694, 8.56, 10.19], [4.985, 1.484, 3.371], [2.735, 10.552, 1.738], [7.344, 5.92, 1.003], [10.73, 0.991, 1.518], [10.029, 2.859, 3.744], [1.696, 0.728, 9.328], [3.13, 9.835, 6.996], [8.999, 5.054, 5.62], [2.407, 9.275, 4.413], [10.108, 8.206, 6.004], [8.256, 3.288, 1.311], [2.278, 1.308, 4.18], [4.056, 4.075, 4.765], [5.47, 1.591, 0.885], [7.634, 3.432, 7.05], [4.639, 10.283, 9.99], [10.056, 1.569, 9.355], [0.364, 8.717, 1.699], [7.183, 3.344, 4.051], [6.77, 5.499, 8.755], [5.864, 9.033, 7.476], [1.62, 6.251, 9.915], [10.535, 3.119, 6.611], [4.795, 3.579, 7.195], [8.495, 1.112, 5.839], [9.818, 5.566, 2.717], [2.525, 4.861, 7.355]], "Sn": [[0.947, 1.925, 0.051], [6.901, 10.701, 6.886], [6.8, 2.258, 2.279], [0.099, 4.983, 9.84], [0.774, 7.941, 10.678], [9.975, 6.512, 4.606], [4.207, 5.42, 6.412], [5.716, 4.743, 3.892], [9.567, 10.112, 5.507], [8.399, 5.201, 7.59], [9.367, 8.069, 7.984], [8.815, 3.02, 5.377], [4.068, 9.234, 0.874], [6.072, 10.433, 3.843], [0.599, 1.671, 7.786], [4.429, 3.354, 0.367]], "Zn": [[7.025, 7.601, 5.12], [3.057, 10.241, 8.884], [4.245, 2.214, 5.472], [9.18, 10.666, 9.506], [9.39, 10.23, 2.057], [0.449, 1.365, 3.417], [3.451, 6.636, 9.538], [0.98, 4.587, 6.199]]}}, "structure_relaxed_by_dft": {"cubic_cell_side_angstrom": 10.728, "positions_angstrom": {"Ga": [[3.322, 1.346, 2.581], [5.957, 0.804, 10.046], [1.662, 9.318, 2.77], [9.8, 3.812, 2.173], [6.219, 3.129, 8.207], [6.379, 7.335, 8.387], [4.319, 8.516, 6.509], [3.031, 3.195, 8.089], [2.214, 10.704, 5.621], [3.867, 7.714, 3.816], [5.499, 6.254, 1.142], [8.833, 6.863, 1.769], [7.64, 4.492, 10.55], [7.092, 8.875, 0.267]], "O": [[8.719, 10.0, 7.573], [7.784, 7.123, 6.991], [0.489, 0.173, 6.386], [10.47, 10.269, 3.743], [10.492, 9.034, 9.33], [1.032, 5.889, 4.879], [3.052, 7.962, 2.185], [5.496, 0.652, 5.629], [3.957, 2.428, 9.433], [7.515, 10.633, 10.527], [2.72, 2.549, 1.277], [4.276, 5.343, 0.08], [10.165, 6.153, 8.059], [7.557, 9.578, 5.139], [7.678, 0.601, 2.91], [5.159, 6.458, 2.963], [6.323, 3.305, 10.046], [7.768, 8.063, 9.407], [5.656, 9.555, 2.036], [0.255, 3.738, 0.747], [6.047, 5.82, 5.543], [6.402, 1.251, 8.304], [2.484, 1.902, 6.834], [5.2, 8.737, 4.698], [3.496, 7.072, 5.526], [5.528, 3.935, 2.029], [4.543, 6.892, 7.916], [8.375, 7.313, 3.743], [8.437, 8.647, 1.455], [9.032, 4.226, 9.356], [5.464, 7.827, 0.107], [9.981, 6.547, 0.191], [1.268, 3.338, 9.1], [2.678, 8.548, 10.16], [4.992, 1.478, 3.371], [2.733, 10.539, 1.728], [7.331, 5.91, 1.012], [10.72, 0.985, 1.528], [10.008, 2.846, 3.736], [1.685, 0.715, 9.323], [3.134, 9.819, 6.995], [9.006, 5.054, 5.609], [2.429, 9.279, 4.408], [10.075, 8.187, 5.998], [8.238, 3.285, 1.288], [2.3, 1.32, 4.177], [4.053, 4.072, 4.747], [5.429, 1.586, 0.903], [7.613, 3.44, 7.022], [4.639, 10.267, 9.972], [10.031, 1.57, 9.351], [0.353, 8.681, 1.701], [7.187, 3.35, 4.034], [6.792, 5.486, 8.802], [5.866, 9.021, 7.47], [1.627, 6.222, 9.931], [10.514, 3.117, 6.608], [4.778, 3.575, 7.186], [8.485, 1.111, 5.823], [9.833, 5.562, 2.704], [2.521, 4.861, 7.352]], "Sn": [[0.941, 1.917, 0.052], [6.895, 10.68, 6.869], [6.794, 2.262, 2.266], [0.101, 4.97, 9.819], [0.77, 7.92, 10.663], [9.975, 6.51, 4.584], [4.198, 5.408, 6.4], [5.717, 4.743, 3.884], [9.557, 10.095, 5.496], [8.392, 5.197, 7.576], [9.35, 8.063, 7.986], [8.804, 3.018, 5.368], [4.05, 9.215, 0.856], [6.076, 10.408, 3.826], [0.584, 1.662, 7.781], [4.408, 3.345, 0.364]], "Zn": [[7.015, 7.58, 5.12], [3.057, 10.234, 8.868], [4.232, 2.201, 5.435], [9.15, 10.652, 9.507], [9.373, 10.242, 2.052], [0.467, 1.374, 3.425], [3.438, 6.625, 9.506], [0.955, 4.616, 6.228]]}}, "run_times": ["r²SCAN response to a field in our DFT code, 4 runs (97 to 104 atoms): 25 to 30 s each on one H100."]}